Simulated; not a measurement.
{"formula": "Sr5Au2Ge2", "space_group": "Cmce", "property": "Mössbauer parameters", "of": {"nucleus": "197Au"}, "method": {"name": "r²SCAN", "program": "dft", "known_error": "Those of linear gold(I) were 11 to 38% too small, and those of square-planar gold(III) up to 1.9 mm/s off, most of all where the measured one is near zero."}, "notes": ["Spin–orbit coupling is left out, which can move the gradients at and beside Au. In our tests it moved some heavy elements' by next to nothing, and Bi's in Bi₂Se₃ by over half.", "The line was fitted to shifts from −1.47 to +2.45 mm/s, so one outside that range may be further off."], "values": {"sites": {"Au": {"isomer_shift_mm_per_s": null, "quadrupole_splitting_mm_per_s": -1.1, "Vzz_1e21_V_per_m2": -10.3, "asymmetry": 0.24, "Vzz_axis": "at 27° to its shortest bond (to Sr)"}}}, "structure": {"cell": {"a": 16.502, "b": 8.198, "c": 8.282}, "sites": [["Sr", "4a", 0, 0, 0], ["Sr", "16g", 0.1373, 0.1729, 0.3289], ["Au", "8d", 0.2049, 0, 0], ["Ge", "8f", 0, 0.1135, 0.6128]], "relaxed_in": "r²SCAN", "starting_structure": "a calculated one from the Alexandria database"}, "ground_state": {"method": "r²SCAN", "program": "dft", "energy_above_hull_meV_per_atom": 59, "magnetic_order": "none"}, "notes_on_the_results": {"notes": ["The parameters are for atoms at rest. Velocities are for the γ ray of 77.3 keV. The splitting has the sign of eQVzz, for the ground level's tabulated quadrupole moment Q of +547 mb (Stone, IAEA, INDC(NDS)-0833, 2021).", "At Au the isomer shift comes out as +7.59 mm/s.", "By Löwdin's projections in the DFT code, Au's d orbitals hold 9.73 electrons, and dxy + dx²−y² − (dxz + dyz)/2 − dz² is −0.01, with z along the axis of Vzz. These counts move charge from anions to cations, so they compare only between sites with like neighbours, and to about 0.03 electron. A positive imbalance makes Vzz more positive, but uneven p orbitals, which aren't counted, often outweigh it.", "The isomer shift is against a source in Pt, from the density at the nucleus by a straight line that is fitted to the measured shifts of 12 sites. It misses those by nearly a fifth of their range, so the shift isn't given as a value."]}, "run_times": {"this_property": ["r²SCAN single point with electric field gradients (18 atoms, 320 k-points): 12 min on 4 vCPUs (Intel Xeon).", "r²SCAN single point with electric field gradients on a coarser k-mesh as a check (18 atoms, 144 k-points): 2.0 min on 4 vCPUs (Intel Xeon).", "r²SCAN single point (18 atoms, 144 k-points): 25 s on 16 vCPUs (AMD EPYC).", "Together these used 65 vCPU-minutes."]}}